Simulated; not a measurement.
{"formula": "FeCO3", "space_group": "R-3c", "property": "the elastic constants, and the bulk, shear and Young's moduli", "method": {"name": "small strains, starting from the crystal as relaxed in BEEF-vdW", "program": "VASP 6.6.1", "run_in": "BEEF-vdW", "as_run": ["VASP strained the relaxed crystal, in BEEF-vdW."], "by_quantity": ["bulk modulus: BEEF-vdW, Hill's mean"], "in_general": "The cell is strained slightly along each independent direction, its atoms are relaxed, and the elastic constants are read from the stresses, in the ground state's own method and magnetic order. The moduli are Hill's means for a dense polycrystal at 0 K. They say how a perfect crystal gives at first, and nothing of when it yields or breaks. Our DFT code, VASP or ABINIT gives the forces and stresses, and our own scripts fit the constants to them. Outside our DFT code they also relax the atoms, and they correct VASP's stress for its cutoff."}, "notes": ["VASP strained the relaxed crystal, in BEEF-vdW."], "values": {"bulk_modulus_in_GPa": 96, "shear_modulus_in_GPa": 36, "Young's_modulus_in_GPa": 96}, "structure": {"cell": {"a": 4.75, "c": 15.683}, "sites": [["Fe", "6b", 0, 0, 0], ["C", "6a", 0, 0, 0.25], ["O", "18e", 0.2727, 0, 0.25]], "relaxed_in": "BEEF-vdW", "starting_structure": "a measured one from the Crystallography Open Database"}, "notes_on_the_results": {"notes": ["Elastic constants in GPa (atoms relaxed under strains of about 1%, x along a and y in the plane of a and b, averaged over magnetic domains): C₁₁ = 177, C₁₂ = 96.1, C₁₃ = 58.9, C₃₃ = 119, C₄₄ = 29.1, C₁₄ = 2.6.", "A polycrystal, by Hill's mean: bulk modulus 96.3 GPa, shear modulus 36.0 GPa, Young's modulus 96.0 GPa, Poisson's ratio 0.33."]}, "run_times": {"this_calculation": ["The learned potential PET-OMat, finite-difference Hessian to precondition DFT's relaxation, 9 runs (10 atoms): 8 to 9 s each on 4 vCPUs (Intel Xeon), summing to 74 s.", "VASP, BEEF-vdW relaxation in a fixed cell for the elastic constants, 9 runs (10 atoms, 480 k-points, spin-polarised): from 27 min (3 steps) to 3.7 h (6 steps) on 16 vCPUs (AMD EPYC), summing to 14 h.", "VASP, BEEF-vdW single point for the elastic constants (10 atoms, 480 k-points, spin-polarised): 34 min on 16 vCPUs (AMD EPYC).", "Together these used 234 vCPU-hours."]}}